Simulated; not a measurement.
{"formula": "PtVTe4", "space_group": "C2/m", "property": "Bader charges", "method": {"name": "r²SCAN+rVV10, with Bader's analysis of the density", "program": "our DFT code", "known_error": "In our tests on over 100 crystals, our DFT code's and VASP's mean charges of an element differed by 0.01 e in the median, and by about 0.3 e at most, in perchlorates, where our DFT code's match a calculation with all the electrons."}, "notes": ["Sites are numbered by element in the order of the structure's list, and are given only where an element's atoms differ by 0.05 e or more.", "A Bader charge is not an oxidation state: in a salt it's usually smaller, and in an alloy it also counts how the atoms share the space.", "Our own script averages the atoms' charges, and gives any maximum of the density on a bond between two like atoms of a non-metal or metalloid to those atoms.", "Electrons between the atoms, as in an electride, count as an atom's unless the density has a maximum there.", "The values leave out spin–orbit coupling.", "The remaining notes are on the crystal's structure and ground state.", "r²SCAN+rVV10 can give a metal moments that are too large, or that the real one lacks, and can choose the wrong order."], "caution": "The crystal's structure or ground state is in some doubt; see the notes after the results.", "values": {"mean_charges_e": {"Pt": -0.42, "V": 1.14, "Te": -0.18}, "charges_of_unlike_sites_e": {"Te1": -0.33, "Te2": -0.03}, "mean_basin_volumes_Å3": {"Pt": 19.9, "V": 11.9, "Te": 32.4}}, "structure": {"cell": {"a": 12.818, "b": 3.802, "c": 6.731, "beta": 100.17}, "sites": [["Pt", "2a", 0, 0, 0], ["V", "2d", 0, 0.5, 0.5], ["Te", "4i", 0.1251, 0, 0.3677], ["Te", "4i", 0.3783, 0, 0.1214]], "relaxed_in": "r²SCAN+rVV10", "starting_structure": "a calculated one from the Alexandria database"}, "ground_state": {"method": "r²SCAN+rVV10", "program": "our DFT code", "energy_above_hull_meV_per_atom": 101, "magnetic_order": "ferromagnetic", "kind_of_order_is_decided_in_this_method": false}, "notes_on_the_results": {"notes": ["The remaining notes are on the crystal's structure and ground state.", "The magnetic order is undecided, since the lowest states are too close to rank with confidence."]}, "run_times": {"this_property": ["Our DFT code, r²SCAN+rVV10 single point with Bader charges (6 atoms, 640 k-points, spin-polarised): 51 s on 16 vCPUs (Intel Xeon)."]}}